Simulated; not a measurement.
{"material": "amorphous SiO₂/largely crystalline HfO₂ with an oxide layer of 75% Ac and 25% Ga", "family": "dipole layers between amorphous silica and largely crystalline hafnia", "design": {"dopant": "Ac", "codopant": "Ga", "share": 25}, "added_cations_1e14_per_cm2": {"Ac": 5.44, "Ga": 1.81}, "method": "Learned potentials made this structure. NEP89 quenched the two films, and PET-MAD relaxed them, and then, with every mass set to 25 u, melted the middle of the stack at 5000 K, held it at 3200 K for 4.5 ps, cooled it to 1400 K in 9 ps and then to 100 K, and relaxed it. r²SCAN at 500 eV (PAW, Γ point, dipole correction) then relaxed it for up to 12 steps, towards 0.12 eV/Å. Atoms tagged 0 stayed where the potentials put them, and those tagged 2 moved as one body. The undoped stacks' and crystalline oxides' values were calculated beforehand in the DFT code, with the same PAW files. A threshold shift is the vacuum step of a blank, which is the same stack with a layer of HfO₂, less this stack's.", "check_against_measurements": "This method missed its check: for six elements, differences between mean shifts were 0.32 V off, where 0.25 was allowed and predicting no change gives 0.44. That supports a large change's direction, and not its size. The other quantities are unchecked. No measured shift was compared for Ac. No measured shift was compared for Ga.", "limits": "There is no silicon channel, gate metal or fixed charge, and the layer was put at the interface by hand. The potentials have no explicit long-range electrostatics. PET-MAD's energies favour large dipoles more than r²SCAN's do, so it probably exaggerates differences between layers. The slab's free faces can set its gap. The melt's height is fixed by an assumed volume for each oxide, which the added thickness mostly repeats.", "note": "This is one small glass. Its step scatters from glass to glass by 0.6 to 1.2 V, depending on the layer, so only the mean of many is a prediction. A state's shares are as the DFT code divides it among the atoms, and another division would give other shares.", "zero_of_the_shifts": "The blank only adds HfO₂ to HfO₂, which should shift nothing, yet its vacuum step lies 0.26 ± 0.05 V from that of the stack with no layer, for an unknown cause. So the zero of these shifts is unsure by about that much, and those from the blank were mostly more negative than the measured ones.", "threshold_shift_of_all_cells_V": {"mean": -0.491, "standard_error": 0.072, "cells": 126, "mean_from_the_stack_with_no_layer": -0.238}, "r2SCAN": {"vacuum_step_hafnia_less_silica_eV": -1.793, "slab_gap_eV": 3.527, "highest_filled_state_shares": {"O": 0.95, "Si": 0.03, "Hf": 0.0, "Ac": 0.02, "Ga": 0.0}, "lowest_empty_state_shares": {"O": 0.4, "Si": 0.0, "Hf": 0.59, "Ac": 0.0, "Ga": 0.0}, "threshold_shift_V": 0.175, "largest_force_left_eV_per_angstrom": 0.074, "dopants": {"Ac": {"effective_coordination_number": 5.97, "oxygen_bond_angstrom": 2.552, "share_of_its_oxygens_on_Si": 0.52, "share_of_its_oxygens_on_Hf": 0.61}, "Ga": {"effective_coordination_number": 3.87, "oxygen_bond_angstrom": 1.849, "share_of_its_oxygens_on_Si": 0.75, "share_of_its_oxygens_on_Hf": 0.12}}, "Si_O_Si_bridges": 39, "oxygens_on_one_Si": 18, "O_O_bonds": 0}, "structure_from_the_learned_potentials": {"cell_angstrom": [10.5, 10.5, 30.0], "elements": "O O O O O O Si Si O Si Si O Si Si O O O Si O O O O O Si O Si O O O O O O Si O O Si Si Si O Si O O O O Si O O O Si O O Si Si Si O Si O O O Si O Si O O O Si O O O Si O O O Hf O Hf O O Hf O O O O O Hf Hf O O O O O O Hf O Hf O O O O Hf O O O O O O Hf Hf Hf Hf O O Hf O O O Hf Hf O O O Hf O O O Hf Hf Hf O Hf O O O Hf Hf O O Hf O O O O O Hf Ac Ac O O O O O O O Ac O O Ac Ga Ga O O O Ac Ac", "tags": "01001011010111000000111110000110010111011001010100001110001000111111111121122112221212221211211211112221111212112222212221212222212112111211211111111111111111111111", "positions_angstrom": [[6.141, 8.973, 7.653], [1.516, 4.245, 13.538], [9.391, 1.949, 9.413], [10.166, 5.298, 6.607], [1.053, 7.868, 10.277], [6.963, 2.756, 8.765], [8.315, 3.224, 9.562], [10.357, 8.373, 14.321], [1.742, 6.793, 5.835], [4.653, 8.806, 10.803], [8.683, 5.002, 7.213], [8.692, 0.1, 11.438], [7.673, 3.905, 12.713], [4.764, 9.553, 16.647], [5.403, 3.307, 6.808], [3.148, 7.397, 8.012], [1.824, 9.548, 8.336], [3.17, 6.574, 6.607], [3.683, 3.306, 8.785], [4.172, 9.455, 9.402], [3.793, 9.267, 12.053], [8.935, 3.294, 13.595], [9.67, 6.512, 11.362], [4.026, 3.181, 10.451], [4.742, 7.187, 10.618], [0.199, 6.823, 6.357], [8.494, 9.266, 6.929], [4.538, 7.1, 5.879], [6.724, 8.22, 5.358], [4.718, 1.852, 10.992], [3.864, 5.637, 13.499], [7.877, 6.436, 6.992], [0.592, 8.653, 8.923], [2.645, 3.371, 11.329], [10.077, 9.801, 9.406], [9.024, 0.398, 9.851], [0.518, 7.402, 11.718], [7.42, 9.674, 12.056], [7.638, 0.006, 9.167], [8.102, 6.661, 11.672], [3.35, 10.36, 16.601], [3.407, 5.007, 6.859], [8.854, 4.558, 8.786], [1.593, 6.638, 12.628], [5.357, 8.448, 6.296], [6.284, 3.494, 13.378], [4.016, 9.436, 6.638], [3.65, 2.799, 13.857], [8.147, 7.855, 6.147], [7.968, 3.675, 6.528], [6.979, 1.038, 6.82], [7.304, 10.127, 7.641], [2.3, 2.988, 12.875], [5.489, 5.825, 10.219], [7.015, 0.025, 13.328], [4.506, 4.257, 7.774], [0.11, 7.644, 7.759], [5.345, 5.358, 8.688], [6.154, 9.479, 11.067], [3.329, 9.028, 8.086], [9.567, 7.525, 5.379], [6.842, 2.643, 7.156], [8.013, 3.524, 11.166], [1.196, 8.929, 14.995], [4.63, 8.148, 15.803], [8.964, 3.476, 15.275], [4.949, 4.492, 10.955], [10.224, 8.556, 17.365], [7.081, 6.168, 10.543], [2.268, 5.685, 13.76], [0.037, 8.631, 12.692], [1.548, 1.588, 12.984], [10.288, 3.578, 24.64], [1.371, 9.601, 16.937], [4.718, 6.183, 18.372], [10.286, 10.268, 23.115], [5.036, 9.15, 22.828], [6.745, 5.015, 20.947], [5.013, 9.413, 20.112], [5.035, 6.428, 22.629], [5.037, 3.898, 22.819], [6.784, 3.579, 24.638], [2.118, 6.064, 15.361], [8.536, 9.153, 22.822], [5.449, 2.2, 20.548], [6.786, 5.017, 23.109], [10.288, 6.384, 24.58], [10.284, 1.135, 24.592], [7.478, 2.451, 20.42], [1.535, 9.148, 22.823], [10.362, 4.85, 21.027], [3.641, 7.791, 20.416], [1.535, 7.676, 24.212], [2.908, 2.466, 20.332], [3.701, 6.648, 16.598], [8.537, 3.903, 22.826], [8.276, 9.231, 19.528], [3.265, 10.265, 21.007], [10.471, 7.779, 20.647], [1.77, 7.048, 20.66], [5.044, 1.177, 22.631], [8.536, 6.431, 22.626], [3.283, 8.824, 24.642], [8.921, 3.809, 18.322], [5.215, 9.056, 18.155], [1.642, 0.438, 18.562], [4.982, 6.172, 20.398], [1.536, 2.429, 24.217], [8.48, 7.599, 20.577], [5.035, 7.677, 24.215], [0.525, 0.917, 16.241], [7.458, 7.147, 16.29], [10.288, 5.015, 23.109], [3.286, 6.382, 24.584], [1.54, 6.425, 22.626], [10.284, 8.826, 24.639], [3.286, 10.262, 23.114], [10.265, 2.284, 17.59], [6.785, 6.385, 24.583], [6.786, 8.826, 24.641], [8.537, 1.183, 22.631], [1.538, 3.932, 20.028], [1.538, 3.896, 22.822], [2.316, 7.76, 17.447], [3.287, 3.576, 24.639], [3.287, 5.014, 23.109], [8.535, 7.681, 24.211], [5.038, 2.431, 24.213], [3.288, 1.134, 24.584], [8.56, 0.61, 20.297], [1.532, 1.176, 22.634], [6.61, 0.03, 21.012], [4.944, 0.876, 19.245], [6.786, 10.268, 23.116], [8.619, 4.185, 20.248], [10.323, 10.463, 21.037], [6.271, 7.744, 20.512], [8.536, 2.43, 24.218], [9.911, 6.823, 14.638], [0.09, 2.427, 20.013], [6.79, 1.136, 24.591], [10.355, 3.841, 15.987], [8.471, 6.115, 19.292], [1.598, 0.838, 20.477], [4.706, 0.669, 13.016], [6.689, 4.99, 17.584], [8.947, 0.963, 18.389], [7.787, 5.61, 12.96], [5.188, 3.515, 19.096], [9.133, 9.334, 14.76], [4.779, 4.671, 16.021], [8.632, 2.031, 15.887], [1.546, 3.392, 18.057], [3.602, 2.133, 17.616], [1.477, 5.809, 19.166], [5.864, 0.07, 16.088], [10.025, 0.897, 13.9], [4.784, 4.242, 14.207], [8.125, 6.414, 14.806], [7.906, 4.676, 15.478], [3.159, 5.215, 20.995], [7.851, 8.105, 12.346], [7.985, 9.581, 16.957], [0.193, 6.2, 17.183]]}, "structure_after_r2SCAN": {"cell_angstrom": [10.5, 10.5, 30.0], "elements": "O O O O O O Si Si O Si Si O Si Si O O O Si O O O O O Si O Si O O O O O O Si O O Si Si Si O Si O O O O Si O O O Si O O Si Si Si O Si O O O Si O Si O O O Si O O O Si O O O Hf O Hf O O Hf O O O O O Hf Hf O O O O O O Hf O Hf O O O O Hf O O O O O O Hf Hf Hf Hf O O Hf O O O Hf Hf O O O Hf O O O Hf Hf Hf O Hf O O O Hf Hf O O Hf O O O O O Hf Ac Ac O O O O O O O Ac O O Ac Ga Ga O O O Ac Ac", "tags": "01001011010111000000111110000110010111011001010100001110001000111111111121122112221212221211211211112221111212112222212221212222212112111211211111111111111111111111", "positions_angstrom": [[6.141, 8.973, 7.653], [1.402, 4.157, 13.425], [9.391, 1.949, 9.413], [10.166, 5.298, 6.607], [1.066, 7.832, 10.231], [6.963, 2.756, 8.765], [8.311, 3.222, 9.548], [10.243, 8.343, 14.196], [1.742, 6.793, 5.835], [4.591, 8.792, 10.816], [8.683, 5.002, 7.213], [8.661, 0.079, 11.41], [7.57, 3.903, 12.647], [4.504, 9.521, 16.459], [5.403, 3.307, 6.808], [3.148, 7.397, 8.012], [1.824, 9.548, 8.336], [3.17, 6.574, 6.607], [3.683, 3.306, 8.785], [4.172, 9.455, 9.402], [3.701, 9.213, 12.047], [8.824, 3.275, 13.506], [9.594, 6.516, 11.228], [4.013, 3.156, 10.447], [4.685, 7.175, 10.616], [0.199, 6.823, 6.357], [8.494, 9.266, 6.929], [4.538, 7.1, 5.879], [6.724, 8.22, 5.358], [4.685, 1.839, 11.014], [3.718, 5.619, 13.429], [7.877, 6.436, 6.992], [0.592, 8.653, 8.923], [2.601, 3.381, 11.255], [10.077, 9.801, 9.406], [9.025, 0.398, 9.843], [0.447, 7.371, 11.635], [7.374, 9.676, 12.035], [7.638, 0.006, 9.167], [8.043, 6.666, 11.591], [3.088, 10.306, 16.544], [3.407, 5.007, 6.859], [8.854, 4.558, 8.786], [1.467, 6.562, 12.547], [5.357, 8.448, 6.296], [6.198, 3.51, 13.349], [4.016, 9.436, 6.638], [3.545, 2.746, 13.799], [8.147, 7.855, 6.147], [7.968, 3.675, 6.528], [6.979, 1.038, 6.82], [7.304, 10.127, 7.641], [2.228, 2.921, 12.769], [5.44, 5.824, 10.217], [7.027, 0.053, 13.299], [4.506, 4.257, 7.774], [0.11, 7.644, 7.759], [5.345, 5.358, 8.688], [6.082, 9.48, 11.091], [3.329, 9.028, 8.086], [9.567, 7.525, 5.379], [6.842, 2.643, 7.156], [7.94, 3.53, 11.114], [1.083, 8.88, 14.88], [4.332, 8.12, 15.624], [8.829, 3.434, 15.175], [4.926, 4.486, 10.955], [9.961, 8.503, 17.19], [7.031, 6.192, 10.459], [2.119, 5.603, 13.669], [-0.036, 8.609, 12.574], [1.504, 1.51, 12.831], [10.011, 3.557, 24.434], [1.109, 9.543, 16.814], [4.503, 6.189, 18.203], [10.01, 10.247, 22.908], [4.76, 9.129, 22.621], [6.469, 4.998, 20.752], [4.759, 9.393, 19.882], [4.759, 6.407, 22.422], [4.76, 3.877, 22.612], [6.508, 3.558, 24.431], [1.904, 5.968, 15.26], [8.26, 9.132, 22.615], [5.129, 2.181, 20.312], [6.51, 4.996, 22.902], [10.012, 6.363, 24.373], [10.008, 1.114, 24.385], [7.196, 2.426, 20.208], [1.259, 9.127, 22.616], [10.093, 4.822, 20.846], [3.388, 7.788, 20.204], [1.259, 7.655, 24.005], [2.696, 2.458, 20.22], [3.452, 6.626, 16.466], [8.261, 3.882, 22.619], [8.007, 9.21, 19.328], [2.994, 10.246, 20.805], [10.204, 7.763, 20.488], [1.51, 7.047, 20.44], [4.767, 1.156, 22.424], [8.26, 6.41, 22.419], [3.007, 8.803, 24.436], [8.77, 3.796, 18.156], [5.09, 9.055, 17.932], [1.276, 0.473, 18.377], [4.732, 6.161, 20.2], [1.26, 2.408, 24.01], [8.21, 7.581, 20.369], [4.759, 7.656, 24.008], [0.295, 0.844, 16.067], [7.201, 7.174, 16.068], [10.012, 4.994, 22.902], [3.01, 6.361, 24.377], [1.264, 6.404, 22.419], [10.008, 8.804, 24.432], [3.01, 10.241, 22.907], [10.097, 2.199, 17.45], [6.509, 6.364, 24.376], [6.51, 8.805, 24.434], [8.261, 1.162, 22.424], [1.317, 3.911, 19.857], [1.262, 3.875, 22.615], [2.077, 7.711, 17.356], [3.011, 3.555, 24.432], [3.011, 4.993, 22.902], [8.259, 7.66, 24.004], [4.761, 2.41, 24.006], [3.012, 1.113, 24.377], [8.277, 0.574, 20.105], [1.256, 1.155, 22.427], [6.318, 0.002, 20.813], [4.647, 0.852, 19.018], [6.51, 10.248, 22.909], [8.367, 4.148, 20.052], [10.057, 10.458, 20.847], [6.013, 7.739, 20.343], [8.26, 2.409, 24.011], [9.765, 6.8, 14.486], [-0.121, 2.427, 19.874], [6.514, 1.115, 24.384], [10.261, 3.705, 15.84], [8.207, 6.087, 19.109], [1.341, 0.846, 20.282], [4.653, 0.578, 13.094], [6.489, 4.989, 17.394], [8.7, 0.962, 18.239], [7.702, 5.603, 12.857], [4.927, 3.492, 18.87], [9.021, 9.308, 14.599], [4.561, 4.608, 15.91], [8.402, 2.022, 15.79], [1.36, 3.356, 17.915], [3.396, 2.177, 17.303], [1.2, 5.774, 19.004], [5.516, 0.062, 15.773], [9.942, 0.888, 13.731], [4.65, 4.218, 14.085], [7.965, 6.452, 14.639], [7.889, 4.726, 15.398], [2.903, 5.216, 20.806], [7.789, 8.092, 12.3], [7.763, 9.646, 16.708], [-0.089, 6.109, 17.001]]}, "run_times": ["melt and quench of 2 cells with the learned potential PET-MAD, 64 runs (164 atoms): 3,773 to 7,438 s each on 4 vCPUs (AMD EPYC).", "r²SCAN relaxation, 128 runs (164 atoms): 340 to 8,489 s each on 16 vCPUs (AMD EPYC, Intel Xeon).", "HSE06 single point, 4 runs (164 atoms): 819 to 1,460 s each on 16 vCPUs (AMD EPYC)."]}